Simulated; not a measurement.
{"material": "Pb(111) on LaB₆(111) (calcium hexaboride structure)", "family": "metal films on borides", "design": {"metal": "Pb(111)", "substrate": "LaB6(111)"}, "interface": "Pb(111) on LaB₆(111) (calcium hexaboride structure)", "metal_structure": "fcc", "model": "A clean film on a clean face, at 0 K. It is strained to a common cell with at least six of its atoms to a layer, and never to a smaller one or a multiple of that, even where the two lattices match, so it usually meets the face at many different sites. The work of adhesion is the work to part them, or twice the metal's surface energy if that is less. The contact angle follows from it by the Young–Dupré equation.", "method": "r²SCAN+rVV10 with PAW at 450 eV, in the DFT code. The learned potential PET-MAD searched for the face's reconstruction and the film's placing, and DFT relaxed the lowest that it found, with the ceramic's lower half held and the film's outer layers rigid. There is no dipole correction. Each material's crystal and surface energy, and an insulator's band edges, were calculated once beforehand, and aren't among this design's timed runs.", "check_against_measurements": {"summary": "The work of adhesion was compared with published wetting, mostly read at second hand (Samsonov 1973, Passerone 2006 and 2007, and others). Nearly all is of liquid drops, whose works were divided by 0.78, the median ratio of the liquids' measured tensions to the calculated surface energies. On 18 pairs, changes were 1.21 J/m² off, against 1.36 for predicting none. All 18 were calculated to wet fully, though 13 were measured at over 90°, perhaps on oxidised faces. Each value is then twice the metal's surface energy, whatever the substrate. With one disputed pair, Cu on TiB₂, the method is no better than predicting no change. The height is unchecked. Those pairs are all on TiB₂, ZrB₂ and HfB₂, so the other borides are unchecked, as are films of Sb, Bi and compounds.", "properties": {"work of adhesion": {"bar": "missed, with an error in a change of 1.21 J/m² where at most 0.45 was allowed, and 55% of signs right where 80% were needed", "least_change_taken_as_resolved": "1.3 J/m²"}}}, "warnings": ["To fit the cell, the film is strained by over 7% in one direction, far more than a thick film would hold. The work to part is that strained film's, while the metal's surface energy, which sets the contact angle and caps the work of adhesion, is the unstrained one."], "work_of_adhesion_J_per_m2": 0.77, "work_to_part_J_per_m2": 0.77, "work_to_part_before_sides_relax_J_per_m2": 0.86, "work_to_part_by_PET_MAD_J_per_m2": 0.51, "given_back_as_sides_relax_J_per_m2": {"film": 0.05, "ceramic": 0.03}, "contact_angle_degrees": 49, "metal_surface_energy_J_per_m2": 0.47, "ceramic_surface_energy_mean_of_both_faces_J_per_m2": 1.83, "first_layer_above_highest_ceramic_atom_angstrom": 2.58, "first_layer_to_nearest_ceramic_atom": {"Pb–B": {"least_angstrom": 2.58, "mean_angstrom": 2.96, "film_atoms": 14, "film_atoms_near_the_least": 7, "near_means_within_angstrom": 0.35}, "Pb–La": {"least_angstrom": 3.43, "mean_angstrom": 3.69, "film_atoms": 14, "film_atoms_near_the_least": 9, "near_means_within_angstrom": 0.35}}, "in_the_top_angstrom_of_a_cell_of_the_bare_face": "6 B and 1 La", "area_angstrom2": 148.9, "film_principal_strains": [0.0719, -0.0662], "angle_as_laid_between_film_shortest_in_plane_bond_and_face_shortest_repeat_degrees": 23.4, "k_mesh": [4, 1, 1], "crystals": ["LaB₆ is indexed in Pm-3m, with a = 4.147 Å, as DFT relaxed it. It started from the Crystallography Open Database's entry 2104747, which PET-MAD relaxed first."], "structure_relaxed_by_PET_MAD": {"cell_angstrom": [[5.864, 0.0, 0.0], [2.932, 25.394, 0.0], [0.0, 0.0, 30.299]], "elements": ["B", "B", "B", "B", "B", "B", "B", "B", "B", "B", "B", "B", "B", "B", "B", "La", "La", "La", "La", "La", "B", "B", "B", "B", "B", "B", "B", "B", "B", "B", "B", "B", "B", "B", "B", "B", "B", "B", "B", "B", "B", "B", "B", "B", "B", "B", "B", "B", "B", "B", "La", "La", "La", "La", "La", "B", "B", "B", "B", "B", "B", "B", "B", "B", "B", "B", "B", "B", "B", "B", "B", "B", "B", "B", "B", "B", "B", "B", "B", "B", "B", "B", "B", "B", "B", "La", "La", "La", "La", "La", "B", "B", "B", "B", "B", "B", "B", "B", "B", "B", "B", "B", "B", "B", "B", "B", "B", "B", "B", "B", "B", "B", "B", "B", "B", "B", "B", "B", "B", "B", "La", "La", "La", "La", "La", "B", "B", "B", "B", "B", "B", "B", "B", "B", "B", "B", "B", "B", "B", "B", "Pb", "Pb", "Pb", "Pb", "Pb", "Pb", "Pb", "Pb", "Pb", "Pb", "Pb", "Pb", "Pb", "Pb", "Pb", "Pb", "Pb", "Pb", "Pb", "Pb", "Pb", "Pb", "Pb", "Pb", "Pb", "Pb", "Pb", "Pb", "Pb", "Pb", "Pb", "Pb", "Pb", "Pb", "Pb", "Pb", "Pb", "Pb", "Pb", "Pb", "Pb", "Pb", "Pb", "Pb", "Pb", "Pb", "Pb", "Pb", "Pb", "Pb", "Pb", "Pb", "Pb", "Pb", "Pb", "Pb"], "positions_angstrom": [[6.673, 19.849, 5.5], [3.741, 24.928, 5.5], [3.741, 4.613, 5.5], [6.673, 9.692, 5.5], [3.741, 14.77, 5.5], [2.933, 16.17, 5.501], [5.865, 21.248, 5.501], [5.865, 0.933, 5.501], [2.933, 6.012, 5.501], [5.865, 11.091, 5.501], [5.057, 19.848, 5.502], [7.989, 24.927, 5.502], [2.125, 4.612, 5.502], [5.057, 9.691, 5.502], [2.125, 14.77, 5.502], [5.864, 16.929, 5.956], [2.932, 22.008, 5.956], [2.932, 1.693, 5.956], [5.864, 6.772, 5.956], [2.932, 11.85, 5.956], [7.925, 19.126, 6.272], [4.993, 24.204, 6.272], [4.993, 3.889, 6.272], [2.061, 8.968, 6.272], [4.993, 14.047, 6.272], [2.932, 17.616, 6.272], [5.864, 22.694, 6.272], [5.864, 2.379, 6.272], [2.932, 7.458, 6.272], [5.864, 12.537, 6.272], [3.804, 19.126, 6.273], [6.736, 24.204, 6.273], [0.872, 3.889, 6.273], [3.804, 8.968, 6.273], [6.736, 14.047, 6.273], [3.814, 18.113, 7.732], [6.746, 23.192, 7.732], [0.881, 2.876, 7.732], [3.814, 7.955, 7.732], [6.746, 13.034, 7.732], [2.932, 19.64, 7.731], [5.864, 24.719, 7.731], [5.864, 4.404, 7.731], [2.932, 9.483, 7.731], [5.864, 14.561, 7.731], [7.914, 18.113, 7.731], [4.982, 23.192, 7.731], [4.982, 2.877, 7.731], [2.05, 7.955, 7.731], [4.982, 13.034, 7.731], [2.934, 15.234, 8.316], [5.866, 20.313, 8.316], [2.934, 25.392, 8.316], [2.934, 5.076, 8.316], [5.866, 10.155, 8.316], [4.984, 17.437, 8.723], [7.917, 22.516, 8.723], [2.052, 2.201, 8.723], [4.984, 7.28, 8.723], [2.052, 12.358, 8.723], [5.864, 15.913, 8.723], [2.932, 20.992, 8.723], [2.932, 0.677, 8.723], [5.864, 5.756, 8.723], [2.932, 10.834, 8.723], [6.744, 17.437, 8.723], [3.812, 22.516, 8.723], [3.812, 2.201, 8.723], [0.88, 7.28, 8.723], [3.812, 12.358, 8.723], [6.74, 16.419, 10.177], [3.81, 21.5, 10.178], [3.811, 1.187, 10.178], [0.877, 6.266, 10.176], [3.809, 11.342, 10.174], [5.863, 17.94, 10.181], [2.933, 23.023, 10.179], [2.934, 2.71, 10.175], [5.864, 7.786, 10.176], [2.93, 12.861, 10.179], [4.986, 16.417, 10.179], [7.921, 21.499, 10.178], [2.058, 1.187, 10.175], [4.988, 6.266, 10.176], [2.054, 11.34, 10.175], [2.938, 18.613, 10.674], [5.875, 23.695, 10.68], [5.872, 3.38, 10.672], [2.935, 8.46, 10.667], [5.869, 13.534, 10.685], [2.053, 15.734, 11.167], [4.992, 20.819, 11.167], [4.996, 0.507, 11.167], [2.058, 5.587, 11.162], [4.988, 10.659, 11.161], [5.864, 19.305, 11.174], [2.938, 24.388, 11.171], [2.932, 4.075, 11.161], [5.861, 9.146, 11.162], [2.926, 14.22, 11.173], [3.803, 15.732, 11.172], [6.739, 20.819, 11.169], [0.878, 0.51, 11.167], [3.806, 5.589, 11.166], [6.736, 10.659, 11.167], [6.731, 19.818, 12.646], [3.812, 24.902, 12.64], [3.799, 4.582, 12.636], [6.721, 9.651, 12.639], [3.788, 14.73, 12.65], [2.921, 16.239, 12.628], [5.866, 21.327, 12.63], [5.871, 1.01, 12.636], [2.928, 6.083, 12.637], [5.852, 11.157, 12.635], [4.994, 19.821, 12.646], [7.937, 24.902, 12.643], [2.058, 4.581, 12.624], [4.985, 9.647, 12.622], [2.049, 14.73, 12.64], [5.844, 16.944, 13.067], [2.931, 22.032, 13.045], [2.939, 1.715, 13.033], [5.852, 6.768, 13.044], [2.924, 11.83, 13.054], [7.97, 19.094, 13.448], [5.062, 24.2, 13.444], [5.045, 3.867, 13.431], [2.097, 8.923, 13.437], [5.017, 13.993, 13.463], [2.927, 17.666, 13.459], [5.867, 22.759, 13.449], [5.864, 2.444, 13.438], [2.932, 7.514, 13.438], [5.867, 12.58, 13.464], [3.748, 19.097, 13.438], [6.706, 24.18, 13.463], [0.83, 3.87, 13.464], [3.751, 8.939, 13.454], [6.671, 14.016, 13.457], [1.68, 4.133, 15.998], [4.766, 2.438, 16.026], [2.116, 0.375, 16.13], [1.347, 7.855, 16.094], [4.388, 5.992, 16.186], [6.767, 11.504, 16.029], [4.047, 9.652, 15.994], [3.249, 16.856, 15.954], [6.392, 15.056, 16.043], [3.704, 13.287, 16.133], [2.8, 20.304, 16.054], [5.874, 18.733, 16.227], [8.111, 24.091, 16.085], [5.379, 22.322, 15.991], [3.823, 3.991, 19.005], [1.111, 2.174, 18.912], [4.238, 0.35, 18.944], [3.421, 7.613, 18.936], [6.553, 5.781, 18.941], [3.001, 11.23, 18.952], [6.135, 9.449, 18.979], [5.294, 16.687, 18.97], [2.59, 14.864, 18.995], [5.742, 13.025, 18.91], [4.869, 20.316, 19.01], [8.035, 18.45, 18.949], [4.444, 23.926, 18.983], [7.586, 22.14, 18.918], [5.996, 3.683, 21.939], [3.274, 1.869, 21.939], [0.551, 0.055, 21.939], [5.578, 7.311, 21.939], [2.855, 5.497, 21.939], [5.159, 10.938, 21.939], [2.436, 9.125, 21.939], [7.463, 16.38, 21.939], [4.74, 14.566, 21.939], [2.017, 12.752, 21.939], [7.044, 20.008, 21.939], [4.321, 18.194, 21.939], [6.625, 23.635, 21.939], [3.902, 21.822, 21.939], [2.087, 3.683, 24.799], [5.229, 1.869, 24.799], [2.506, 0.055, 24.799], [1.668, 7.311, 24.799], [4.81, 5.497, 24.799], [7.114, 10.938, 24.799], [4.391, 9.125, 24.799], [3.553, 16.38, 24.799], [6.695, 14.566, 24.799], [3.972, 12.752, 24.799], [3.134, 20.008, 24.799], [6.276, 18.194, 24.799], [8.58, 23.635, 24.799], [5.857, 21.822, 24.799]]}, "structure_relaxed_by_DFT": {"cell_angstrom": [[5.864, 0.0, 0.0], [2.932, 25.394, 0.0], [0.0, 0.0, 30.299]], "elements": ["B", "B", "B", "B", "B", "B", "B", "B", "B", "B", "B", "B", "B", "B", "B", "La", "La", "La", "La", "La", "B", "B", "B", "B", "B", "B", "B", "B", "B", "B", "B", "B", "B", "B", "B", "B", "B", "B", "B", "B", "B", "B", "B", "B", "B", "B", "B", "B", "B", "B", "La", "La", "La", "La", "La", "B", "B", "B", "B", "B", "B", "B", "B", "B", "B", "B", "B", "B", "B", "B", "B", "B", "B", "B", "B", "B", "B", "B", "B", "B", "B", "B", "B", "B", "B", "La", "La", "La", "La", "La", "B", "B", "B", "B", "B", "B", "B", "B", "B", "B", "B", "B", "B", "B", "B", "B", "B", "B", "B", "B", "B", "B", "B", "B", "B", "B", "B", "B", "B", "B", "La", "La", "La", "La", "La", "B", "B", "B", "B", "B", "B", "B", "B", "B", "B", "B", "B", "B", "B", "B", "Pb", "Pb", "Pb", "Pb", "Pb", "Pb", "Pb", "Pb", "Pb", "Pb", "Pb", "Pb", "Pb", "Pb", "Pb", "Pb", "Pb", "Pb", "Pb", "Pb", "Pb", "Pb", "Pb", "Pb", "Pb", "Pb", "Pb", "Pb", "Pb", "Pb", "Pb", "Pb", "Pb", "Pb", "Pb", "Pb", "Pb", "Pb", "Pb", "Pb", "Pb", "Pb", "Pb", "Pb", "Pb", "Pb", "Pb", "Pb", "Pb", "Pb", "Pb", "Pb", "Pb", "Pb", "Pb", "Pb"], "positions_angstrom": [[6.673, 19.849, 5.5], [3.741, 24.928, 5.5], [3.741, 4.613, 5.5], [6.673, 9.692, 5.5], [3.741, 14.77, 5.5], [2.933, 16.17, 5.501], [5.865, 21.248, 5.501], [5.865, 0.933, 5.501], [2.933, 6.012, 5.501], [5.865, 11.091, 5.501], [5.057, 19.848, 5.502], [7.989, 24.927, 5.502], [2.125, 4.612, 5.502], [5.057, 9.691, 5.502], [2.125, 14.77, 5.502], [5.864, 16.929, 5.956], [2.932, 22.008, 5.956], [2.932, 1.693, 5.956], [5.864, 6.772, 5.956], [2.932, 11.85, 5.956], [7.925, 19.126, 6.272], [4.993, 24.204, 6.272], [4.993, 3.889, 6.272], [2.061, 8.968, 6.272], [4.993, 14.047, 6.272], [2.932, 17.616, 6.272], [5.864, 22.694, 6.272], [5.864, 2.379, 6.272], [2.932, 7.458, 6.272], [5.864, 12.537, 6.272], [3.804, 19.126, 6.273], [6.736, 24.204, 6.273], [0.872, 3.889, 6.273], [3.804, 8.968, 6.273], [6.736, 14.047, 6.273], [3.814, 18.113, 7.732], [6.746, 23.192, 7.732], [0.881, 2.876, 7.732], [3.814, 7.955, 7.732], [6.746, 13.034, 7.732], [2.932, 19.64, 7.731], [5.864, 24.719, 7.731], [5.864, 4.404, 7.731], [2.932, 9.483, 7.731], [5.864, 14.561, 7.731], [7.914, 18.113, 7.731], [4.982, 23.192, 7.731], [4.982, 2.877, 7.731], [2.05, 7.955, 7.731], [4.982, 13.034, 7.731], [2.934, 15.234, 8.316], [5.866, 20.313, 8.316], [2.934, 25.392, 8.316], [2.934, 5.076, 8.316], [5.866, 10.155, 8.316], [4.984, 17.437, 8.723], [7.917, 22.516, 8.723], [2.052, 2.201, 8.723], [4.984, 7.28, 8.723], [2.052, 12.358, 8.723], [5.864, 15.913, 8.723], [2.932, 20.992, 8.723], [2.932, 0.677, 8.723], [5.864, 5.756, 8.723], [2.932, 10.834, 8.723], [6.744, 17.437, 8.723], [3.812, 22.516, 8.723], [3.812, 2.201, 8.723], [0.88, 7.28, 8.723], [3.812, 12.358, 8.723], [6.749, 16.418, 10.164], [3.813, 21.496, 10.163], [3.814, 1.184, 10.164], [0.885, 6.265, 10.164], [3.818, 11.343, 10.162], [5.864, 17.945, 10.17], [2.933, 23.028, 10.165], [2.936, 2.714, 10.162], [5.868, 7.793, 10.163], [2.933, 12.869, 10.167], [4.984, 16.416, 10.167], [7.912, 21.497, 10.165], [2.049, 1.186, 10.166], [4.986, 6.265, 10.167], [2.053, 11.341, 10.166], [2.929, 18.617, 10.606], [5.861, 23.692, 10.594], [5.87, 3.384, 10.601], [2.941, 8.468, 10.594], [5.869, 13.546, 10.602], [2.052, 15.746, 11.149], [4.981, 20.822, 11.148], [4.982, 0.514, 11.15], [2.056, 5.594, 11.146], [4.987, 10.672, 11.143], [5.863, 19.294, 11.161], [2.934, 24.38, 11.152], [2.939, 4.066, 11.144], [5.867, 9.142, 11.144], [2.932, 14.216, 11.159], [3.816, 15.74, 11.154], [6.742, 20.823, 11.148], [0.878, 0.517, 11.152], [3.818, 5.594, 11.154], [6.75, 10.666, 11.15], [6.735, 19.818, 12.614], [3.805, 24.9, 12.609], [3.809, 4.577, 12.606], [6.732, 9.652, 12.608], [3.797, 14.731, 12.621], [2.93, 16.255, 12.598], [5.86, 21.333, 12.595], [5.859, 1.016, 12.607], [2.931, 6.087, 12.609], [5.864, 11.17, 12.599], [4.982, 19.821, 12.612], [7.919, 24.896, 12.605], [2.053, 4.57, 12.587], [4.982, 9.651, 12.586], [2.046, 14.738, 12.604], [5.865, 16.96, 12.984], [2.931, 22.046, 12.963], [2.931, 1.706, 12.966], [5.868, 6.775, 12.986], [2.935, 11.847, 12.98], [7.96, 19.098, 13.451], [5.048, 24.203, 13.426], [5.048, 3.873, 13.426], [2.098, 8.923, 13.423], [5.017, 13.99, 13.455], [2.929, 17.668, 13.462], [5.851, 22.758, 13.425], [5.857, 2.437, 13.437], [2.936, 7.513, 13.432], [5.882, 12.584, 13.452], [3.745, 19.105, 13.434], [6.688, 24.177, 13.417], [0.839, 3.859, 13.447], [3.758, 8.941, 13.435], [6.679, 14.024, 13.442], [1.665, 4.099, 15.955], [4.746, 2.37, 16.022], [2.157, 0.412, 16.139], [1.227, 7.738, 16.182], [4.356, 5.898, 16.159], [6.757, 11.158, 15.945], [3.911, 9.634, 15.92], [3.242, 16.683, 15.909], [6.25, 15.027, 15.918], [3.457, 13.326, 16.188], [2.725, 20.427, 15.984], [5.796, 18.771, 16.193], [8.225, 24.04, 16.173], [5.471, 22.244, 15.924], [3.779, 3.961, 18.894], [1.12, 2.124, 18.856], [4.245, 0.301, 18.851], [3.408, 7.567, 18.812], [6.528, 5.713, 18.857], [2.98, 11.223, 18.896], [6.134, 9.394, 18.898], [5.358, 16.664, 18.96], [2.639, 14.837, 18.953], [5.805, 12.925, 18.501], [4.921, 20.266, 18.921], [8.115, 18.351, 18.577], [4.454, 23.865, 18.84], [7.64, 22.075, 18.954], [5.971, 3.707, 21.741], [3.248, 1.893, 21.741], [0.526, 0.08, 21.741], [5.552, 7.335, 21.741], [2.829, 5.521, 21.741], [5.133, 10.963, 21.741], [2.41, 9.149, 21.741], [7.437, 16.404, 21.741], [4.714, 14.59, 21.741], [1.992, 12.776, 21.741], [7.018, 20.032, 21.741], [4.295, 18.218, 21.741], [6.599, 23.66, 21.741], [3.876, 21.846, 21.741], [2.061, 3.707, 24.601], [5.203, 1.894, 24.601], [2.48, 0.08, 24.601], [1.642, 7.335, 24.601], [4.784, 5.521, 24.601], [7.088, 10.963, 24.601], [4.365, 9.149, 24.601], [3.528, 16.404, 24.601], [6.669, 14.59, 24.601], [3.946, 12.776, 24.601], [3.109, 20.032, 24.601], [6.25, 18.218, 24.601], [8.554, 23.66, 24.601], [5.831, 21.846, 24.601]]}, "run_times": ["search of a film's placings with PET-MAD (196 atoms): 153 s on 16 vCPUs (AMD EPYC).", "r²SCAN+rVV10 relaxation of a slab, 5 runs (56 to 196 atoms): 61 to 423 s each on 16 vCPUs (AMD EPYC, Intel Xeon)."]}